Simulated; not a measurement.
{"formula": "CdIn4As4S", "space_group": "R3m", "property": "point defect", "of": {"defect": "S vacancy"}, "method": {"name": "r²SCAN+rVV10 supercell at one k-point, searched from several starting structures in PBEsol, corrected for its size, and set against HSE06's band edges", "program": "VASP 6.6.1, with our DFT code for the band edges and the permittivity, and pydefect 0.10.1 for the correction", "known_error": "Seven anion vacancies' levels were 0.6 eV from measured ones on average; formation energies were 0.5 eV off for Schottky and Frenkel pairs, nearly all in halides, and a like calculation of neutral oxygen vacancies was 0.8 eV off."}, "notes": ["Charges from +2 to 0 were calculated, in a supercell of 70 atoms whose images lie 11.3 Å apart. There, at one mean-value k-point, away from Γ, VASP relaxed seven defect structures with PBEsol, and then, with r²SCAN+rVV10, the best at each charge that the defect held. A relaxation stops, often at its first step in the second functional, once it is predicted to gain under 4 meV more in the first or 8 meV in the second, and that gain is counted. One that runs out of steps may have up to 50 meV left. The size correction (after Kumagai and Oba) uses a static permittivity of 12.6 to 12.9 by axis, from our DFT code's perturbation theory with r²SCAN. That functional gives this crystal a direct gap of only 0.19 eV, so the permittivity is a rough one, from a coarse k-mesh that avoids the points of high symmetry."], "caution": "Some of these results are doubtful; see the notes after them.", "structure": {"cell": {"a": 4.275, "c": 52.262}, "sites": [["Cd", "3a", 0, 0, 0], ["In", "3a", 0, 0, 0.1996], ["In", "3a", 0, 0, 0.3983], ["In", "3a", 0, 0, 0.6003], ["In", "3a", 0, 0, 0.7988], ["As", "3a", 0, 0, 0.1489], ["As", "3a", 0, 0, 0.5496], ["As", "3a", 0, 0, 0.7481], ["As", "3a", 0, 0, 0.9504], ["S", "3a", 0, 0, 0.3504]], "relaxed_in": "r²SCAN+rVV10", "starting_structure": "a calculated one from the Materials Project"}, "values": {"host_band_gap_eV": 0.47, "stable_charges": [0], "further_charges_may_be_stable": true, "transition_levels": [], "formation_energy_with_fermi_level_at_valence_band_top_eV": {"+2": 1.28, "+1": 1.57, "0": 1.22}, "formation_energy_with_fermi_level_in_mid_gap_eV": 1.22, "growth_for_these_energies": {"favours_the_defect": "most", "chemical_potentials_from_elements_at_0_K_eV": {"S": -1.57}, "in_equilibrium_with": ["the phases into which the crystal would decompose, in its place", "elemental Cd", "solid CdS from the Materials Project"]}, "opposite_growth": {"chemical_potentials_from_elements_at_0_K_eV": {"S": -0.91}, "in_equilibrium_with": ["the phases into which the crystal would decompose, in its place", "elemental As", "solid InAs from the Materials Project", "solid CdS from the Materials Project", "solid CdIn₂S₄ from the Materials Project"], "adds_to_formation_energy_eV": 0.67}}, "ground_state": {"method": "r²SCAN+rVV10", "program": "our DFT code", "energy_above_hull_meV_per_atom": 13, "magnetic_order": "none"}, "notes_on_the_results": {"notes": ["Aligned by the mean electrostatic potential, HSE06's valence-band top lies 0.14 eV below r²SCAN+rVV10's, and its conduction-band bottom 0.17 eV above r²SCAN+rVV10's, whose gap is 0.16 eV with the supercell's settings. Unless it is said below, a deep level stays put while those edges move, so its depth changes by that edge's shift.", "The defect is neutral at every Fermi level, with no level in the gap. No positive state was found to be stable in the gap (though the crossing (+2/0) lies only 0.03 eV inside the valence band).", "At a charge of 0, its nearest In (at first 2.51 Å away) moves about 0.75 Å inwards, and its 3 nearest Cd (at first 2.62 Å away) move by up to 0.5 Å outwards and 0.4 Å inwards.", "At a charge of +2 it or the atoms near it can rearrange, but the best such structure that was found misses being stable by 0.06 eV where it comes nearest: its nearest In (at first 2.51 Å away) moves about 0.5 Å outwards, and its 3 nearest Cd (at first 2.62 Å away) move about 0.7 Å outwards.", "These energies put the crystal 13 meV per atom above its competing phases of other formulas, which is within the functional's error, so it is taken as level with them, which narrows the chemical potentials' range or fixes them.", "No run was made at a negative charge, since the search stops where PBEsol shows no level of the defect's own for more electrons, so such a state isn't ruled out. Not every starting structure settled in the search for a distortion that traps an electron at a charge of +2, so a lower state at a charge of +1 may have been missed.", "At a charge of +1, where it isn't stable, the last carriers may be the band's own, which only so small a cell holds near the defect.", "The remaining notes are on the crystal's structure and ground state.", "In r²SCAN+rVV10, a gap as narrow as this crystal's is often half the real one, or less."]}, "run_times": {"this_property": ["Our DFT code, r²SCAN single point, 2 runs (10 atoms): 8 s (49 k-points) and 16 s (169 k-points) on 4 vCPUs (AMD EPYC).", "Our DFT code, r²SCAN single point with band energies, 4 runs (10 atoms, 100 k-points): from 12 s (bands at 8 k-points) to 32 s (bands at 55 k-points) on 4 vCPUs, summing to 70 s.", "Our DFT code, HSE06 single point (10 atoms, 64 k-points): 59 s on 16 vCPUs (AMD EPYC).", "Our DFT code, HSE06 single point with band energies (10 atoms, 64 k-points, bands at 3 k-points): 1.8 min on 16 vCPUs (AMD EPYC).", "Our DFT code, r²SCAN DFPT permittivity and Born charges with their ground state (10 atoms, 25 k-points): 3.0 min on 4 vCPUs (AMD EPYC 9R45).", "Our DFT code, r²SCAN DFPT Γ-point phonons with their ground state (10 atoms, 25 k-points): 42 min on 4 vCPUs (Intel Xeon 6975P-C).", "pydefect, finite-size charge corrections, 9 runs: 2 to 5 s each on 4 vCPUs (AMD EPYC), summing to 24 s.", "Its runs, timed or not, include those on the perfect crystal, and any on an element, but not those behind its hull of competing phases."]}}